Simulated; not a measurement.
{"formula": "PtScTaO6", "space_group": "P4_2nm", "property": "electronic permittivity and Born charges", "method": {"name": "HSE06 perturbation theory, with the ions held, on the structure from r²SCAN", "program": "dft", "known_error": "In our tests of HSE06 on 19 crystals without moments, the electronic permittivity was typically 2% from the measured one, and at worst 35% too low."}, "notes": ["The indices and the reflectance, at normal incidence, hold well below the gap and above the vibrations, and the polarisability is by Clausius and Mossotti's relation. A single permittivity is a mean over directions, and the single index and the reflectance follow from the mean electronic permittivity. The principal indices are listed lowest first, and the birefringence is their spread.", "Tensors have x along a and y in the plane of a and b, and a Born tensor is that of the atom at its site's listed position, with a row for each direction of the field. An element's sites are numbered in the structure's order.", "The structure's stability wasn't tested in HSE06.", "The values leave out spin–orbit coupling.", "The remaining notes are on the crystal's structure and ground state.", "In our tests on compounds of Rh, Ir, Pd, Pt or Au with oxygen or a halogen, the gap in r²SCAN was typically 30 to 50% narrower than HSE06's, which may itself be too wide."], "caution": "Some of these results are doubtful; see the notes after them.", "structure": {"cell": {"a": 4.707, "c": 9.396}, "sites": [["Pt", "2a", 0, 0, 0], ["Sc", "2a", 0, 0, 0.3295], ["Ta", "2a", 0, 0, 0.6619], ["O", "4c", 0.1857, 0.1857, 0.8305], ["O", "4c", 0.1994, 0.1994, 0.1618], ["O", "4c", 0.1997, 0.1997, 0.5096]], "relaxed_in": "r²SCAN", "starting_structure": "a calculated one from the Alexandria database"}, "values": {"electronic_permittivity": 5.38, "refractive_index": 2.32, "principal_refractive_indices": [2.264, 2.264, 2.428], "birefringence": 0.164, "reflectance_below_the_gap": 0.158, "electronic_polarisability_Å3_per_formula_unit": 14.8, "electronic_permittivity_tensor": [[5.13, 0, 0], [0, 5.13, 0], [0, 0, 5.89]], "born_charges_e": [{"site": "Pt", "mean": 3.54, "tensor": [[3.22, -0.69, 0], [-0.69, 3.22, 0], [0, 0, 4.18]]}, {"site": "Sc", "mean": 4.37, "tensor": [[4.13, -0.71, 0], [-0.71, 4.13, 0], [0, 0, 4.84]]}, {"site": "Ta", "mean": 7.2, "tensor": [[6.9, -0.92, 0], [-0.92, 6.9, 0], [0, 0, 7.8]]}, {"site": "O1", "mean": -2.48, "tensor": [[-2.05, -1.05, 0.02], [-1.05, -2.05, 0.02], [-0.15, -0.15, -3.36]]}, {"site": "O2", "mean": -2.54, "tensor": [[-2.56, -1.54, -0.09], [-1.54, -2.56, -0.09], [-0.42, -0.42, -2.49]]}, {"site": "O3", "mean": -2.53, "tensor": [[-2.52, -1.5, 0.83], [-1.5, -2.52, 0.83], [0.3, 0.3, -2.56]]}]}, "ground_state": {"method": "r²SCAN", "program": "dft", "energy_above_hull_meV_per_atom": 53, "magnetic_order": "none"}, "notes_on_the_results": {"notes": ["Where the gap without exact exchange is narrow or closed, as it is here, HSE06's electronic permittivity can be far off."]}, "run_times": {"this_property": ["HSE06 single point (18 atoms, 32 k-points): 11 s on 16 vCPUs (AMD EPYC).", "HSE06 DFPT permittivity and Born charges with their ground state (18 atoms, 32 k-points, further k-points of its own for the field's response): 44 s on 16 vCPUs (AMD EPYC).", "Together these used 15 vCPU-minutes."]}}